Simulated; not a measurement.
{"formula": "Nb2OF8", "space_group": "P2/c", "property": "point defect", "of": {"defect": "interstitial F"}, "method": {"name": "HSE06 supercell at one k-point, with the atoms held where r²SCAN+rVV10 left them after a search in PBEsol, and corrected for its size", "program": "VASP 6.6.1, with our DFT code for the band gap and the permittivities, and pydefect 0.10.1 for the correction"}, "notes": ["Charges from +1 to −1 were calculated, in a supercell of 88 atoms whose images lie 9.9 Å apart. There, at one mean-value k-point, away from Γ, VASP relaxed nine defect structures with PBEsol, and then, with r²SCAN+rVV10, the best at each charge that the defect held. A relaxation stops, often at its first step in the second functional, once it is predicted to gain under 4 meV more in the first or 8 meV in the second, and that gain is counted. One that runs out of steps may have up to 50 meV left. The size correction (after Kumagai and Oba) uses a static permittivity of 5.1 to 8.0 by axis.", "Each charge's spin was chosen at a k-point that splits degenerate levels, and in PBEsol unless another came close there, so a higher one may be the true one. Only its likeliest places were calculated, so a lower one may have been missed. Only the nearest neighbours are listed, so longer bonds may be left out.", "The remaining notes are on the crystal's structure and ground state.", "In a wide-gap oxide of Ti, V, Nb, Ta, Mo or W, the gap in r²SCAN+rVV10 is typically 0 to 15% below the measured edge of absorption, by our tests."], "caution": "Some of these results are doubtful; see the notes after them.", "structure": {"cell": {"a": 8.514, "b": 4.965, "c": 15.336, "beta": 105.94}, "sites": [["Nb", "4g", 0.036, 0.0937, 0.1538], ["Nb", "4g", 0.422, 0.2376, 0.6197], ["O", "4g", 0.2048, 0.06, 0.6277], ["F", "2e", 0, 0.8149, 0.25], ["F", "2f", 0.5, 0.9249, 0.25], ["F", "4g", 0.0197, 0.4261, 0.0987], ["F", "4g", 0.1374, 0.069, 0.9286], ["F", "4g", 0.1485, 0.2335, 0.2775], ["F", "4g", 0.3273, 0.3804, 0.5074], ["F", "4g", 0.3518, 0.5175, 0.682], ["F", "4g", 0.3656, 0.3508, 0.8595], ["F", "4g", 0.4642, 0.105, 0.081]], "relaxed_in": "r²SCAN+rVV10", "starting_structure": "a calculated one from the Materials Project"}, "values": {"host_band_gap_eV": 6.38, "stable_charges": [1, 0, -1], "transition_levels": [{"charges": "+1/0", "above_valence_band_eV": 1.83, "below_conduction_band_eV": 4.55}, {"charges": "0/-1", "above_valence_band_eV": 2.51, "below_conduction_band_eV": 3.86}]}, "ground_state": {"method": "r²SCAN+rVV10", "program": "our DFT code", "energy_above_hull_meV_per_atom": 42, "magnetic_order": "none"}, "notes_on_the_results": {"notes": ["VASP then ran HSE06 on three of the defect's structures and on the perfect cell, with the atoms held. Those are the states that were stable in r²SCAN or might become so, and the hybrid hasn't tested any other charge. The valence-band top is the perfect cell's highest level, moved by r²SCAN's step from its k-point to the true top, and the gap of 6.4 eV is HSE06's by our DFT code.", "As the Fermi level rises through the gap, the defect's charge goes from +1 to 0, then −1. (+1/0) lies 1.83 eV above the valence-band top and 4.55 eV below the conduction-band bottom. (0/−1) lies 2.51 eV above the valence-band top and 3.86 eV below the conduction-band bottom.", "Counting from the valence-band top, the study from r²SCAN+rVV10's energies, in the same gap, has (+1/0) at 1.66 eV; (0/−1) at 2.50 eV.", "At a charge of −1, it has 1 Nb at 1.89 Å, and one F atom has moved 1.0 Å away from it. At a charge of 0, with one unpaired electron and 70% of the atoms' spin on one O, it has 1 Nb at 1.95 Å and 1 O at 2.08 Å. At a charge of +1, it has 1 O at 1.46 Å.", "At a charge of +1, HSE06 leaves a force of 0.9 eV/Å, net of any in the perfect cell, on an atom, so that state might gain up to some tenths of an eV by relaxing.", "In the study in r²SCAN, the last hole at a charge of +1 is bound hardly more deeply, if at all, than one that traps itself in the perfect crystal, which gains 1.63 eV with its self-interaction avoided. So it may belong or pass to the host, and that charge may not be stable. In such a compound of Nb, HSE06's gap may be too wide as well as too narrow, and the levels' depths err with it.", "The remaining notes are on the crystal's structure and ground state.", "The crystal's relaxation moved far from the starting structure."], "on_the_method": {"known_error": "This sort of defect wasn't checked systematically, but donors' levels deeper than 0.1 eV were 0.3 eV from measured ones on average, and anion vacancies' 0.5 eV."}}, "run_times": {"this_property": ["Our DFT code, r²SCAN single point (44 atoms, 18 k-points): 27 s on 4 vCPUs (Intel Xeon 6975P-C).", "Our DFT code, r²SCAN single point (44 atoms, 64 k-points): 20 s on 16 vCPUs (AMD EPYC).", "Our DFT code, r²SCAN single point with band energies, 4 runs (44 atoms): from 12 s (18 k-points, bands at 11 k-points) to 29 s (18 k-points, bands at 60 k-points) on 16 vCPUs, summing to 83 s.", "Our DFT code, HSE06 single point with band energies (44 atoms, 8 k-points, bands at 2 k-points): 2.2 min on 16 vCPUs (AMD EPYC).", "Our DFT code, r²SCAN DFPT Γ-point phonons, permittivity and Born charges with their ground state (44 atoms, 18 k-points, further k-points of its own for the field's response): 3.5 min on 16 vCPUs (Intel Xeon).", "pydefect, finite-size charge corrections, 11 runs: 2 to 3 s each on 4 vCPUs, summing to 24 s.", "Its runs, timed or not, include those on the perfect crystal, and the semilocal search for the defect's structures."]}}